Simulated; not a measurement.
{"formula": "BiFeO3", "space_group": "R3c", "property": "lattice thermal conductivity", "of": {"temperature_K": 600}, "method": {"name": "the phonons' Boltzmann equation with three-phonon, four-phonon and isotope scattering but none by spins, and wave-like tunnelling between branches, on forces from r²SCAN+U", "program": "The DFT code, phono3py 4.13 and FourPhonon 1.3, with our own scripts for the force constants", "known_error": "In our tests near 300 K, some in PBEsol, crystals that were too anharmonic for this method or had imaginary modes came out at 0.3 to 4 times the measured value."}, "notes": ["The forces are those of its antiferromagnetic order at 0 K. Heat that the spins carry is left out, and so is their scattering of phonons. In our test at 300 K, MnF₂, MnO and MnTe, and NiO and Fe₂O₃ with a U, came out at 0.7 to 1.4 times their measured conductivities, but Cr₂O₃ at 3.4 times.", "Wavevectors q are in the reciprocal axes of the conventional cell.", "The vibrations are calculated without spin–orbit coupling, which can shift them with such heavy atoms.", "The remaining notes are on the crystal's structure and ground state.", "In our tests on oxides, the gap in r²SCAN with a U missed measured ones by 0.5 eV on average, and was about as often too wide as too narrow.", "r²SCAN+U can choose the wrong magnetic order, or give one to a crystal that really has none."], "caution": "Some of these results are doubtful; see the notes after them.", "values": {"conductivity_W_per_m_K": null}, "structure": {"cell": {"a": 5.586, "c": 13.906}, "sites": [["Bi", "6a", 0, 0, 0], ["Fe", "6a", 0, 0, 0.2207], ["O", "18b", 0.1094, 0.352, 0.2854]], "relaxed_in": "r²SCAN+U (U = 2.5 eV on Fe)", "starting_structure": "a measured one from the Crystallography Open Database"}, "ground_state": {"method": "r²SCAN+U", "program": "dft", "energy_above_hull_meV_per_atom": 4, "magnetic_order": "antiferromagnetic"}, "notes_on_the_results": {"notes": ["The conductivity isn't settled, since at 600 K the calculated widths of its phonons are on average 10.6% of their frequencies, and we trust this perturbation theory only up to 8%. The fitted force constants give no imaginary phonon.", "The solution itself came to 2.10 W/(m K), as a mean over directions. That and the figures below may be far off, and count as no values. In our tests, crystals that were too anharmonic mostly came out at 0.4 to 0.9 times their measured conductivities, but CuI at 4 times. The force constants were fitted to the forces in 142 randomly displaced supercells, with Born charges found by perturbation theory with PBEsol+U, on the crystal as relaxed in that.", "By direction, the solution came to 2.13 W/(m K) in the plane of a and b, and 2.03 along c.", "The heat capacity is 3.14 MJ/(m³ K). In displacements as large as classical thermal motion's, the cubic forces are 21% of the harmonic ones. The strongest bonds set that figure, which says little of a loosely held atom. Over all the modes, most of which carry little heat, the phonons' widths are on average 10.6% of their frequencies. Four-phonon collisions make 24% of the scattering of those that carry the heat.", "Half of the heat is carried by phonons below 43 cm⁻¹, and nine tenths below 204, in a spectrum that reaches 650. Half is carried by free paths of over 18 nm, in modes that hold 0.36% of the heat capacity. Half is carried by phonons that are faster than 2.4 km/s, and half by those that live longer than 6.6 ps. These medians follow whichever modes still carry the heat, so more scattering can raise them.", "By frequency, in steps of 50 cm⁻¹ from zero, the shares of the heat are 54, 30, 2, 4, 3 and 2%, with 5% above 300. By branch, counted from the lowest at each wavevector, the first 6 carry 19, 28, 31, 1, 4 and 3%, and the other 24 together 15%.", "These are the 8 modes with the largest shares of the heat on this mesh of 729 wavevectors, each with its number of equivalent wavevectors, its frequency, speed and lifetime, and their joint share: branch 3 at q = (1/9, 0, 0), ×6, 40 cm⁻¹, 5.0 km/s, 12 ps, 9.9%; branch 3 at q = (0, 0, 1/3), ×2, 38 cm⁻¹, 4.5 km/s, 25 ps, 6.7%; branch 3 at q = (1/9, 0, 1/3), ×6, 55 cm⁻¹, 4.3 km/s, 7.7 ps, 4.6%; branch 1 at q = (1/9, 0, 0), ×6, 19 cm⁻¹, 2.6 km/s, 20 ps, 4.5%; branch 2 at q = (0, 1/9, 1/3), ×6, 31 cm⁻¹, 2.7 km/s, 19 ps, 4.4%; branch 2 at q = (1/9, 0, 1/3), ×6, 32 cm⁻¹, 2.7 km/s, 19 ps, 4.2%; branch 2 at q = (1/9, 0, 0), ×6, 20 cm⁻¹, 2.6 km/s, 18 ps, 4.0%; branch 3 at q = (0, 1/9, 1/3), ×6, 52 cm⁻¹, 4.3 km/s, 5.9 ps, 3.4%. The modes nearest Γ also stand for the longer waves that the mesh misses, so their shares, and those of the lowest frequencies, depend on the mesh. The four-phonon rates are sampled at random, so the lifetime and share of a mode that is scattered mostly that way can be far off.", "It would be 22% higher without four-phonon scattering, the same with one isotope of each element, and the same by relaxation times, which treat every collision as resisting the flow. Tunnelling between modes gives 35% of it, or 0.73 W/(m K), which is left out of the shares of the heat above. Tunnelling isn't calculated again for any figure in grains, with one isotope or without four-phonon scattering. Our own correction for the longest sound waves, which phono3py's mesh samples poorly, gives 12% of the conductivity. In grains of 100 nm, whose walls scatter every phonon, it is 1.79 W/(m K), or 85% as much.", "At 600 K its phonons are strongly damped. Heat then also shifts their frequencies, which is left out, and can change the value by a third or more.", "A separate calculation of its harmonic spectrum, by frozen waves, found no imaginary mode at its own wavevectors."]}, "run_times": {"this_property": ["Drawing of randomly displaced supercells: 2 s on 4 vCPUs (Intel Xeon).", "r²SCAN+U single point, 110 runs (spin-polarised): from 16 s (30 atoms, 18 k-points) to 88 s (50 atoms, 2×2×2 k-mesh) on 16 vCPUs, summing to 65 min.", "r²SCAN+U single point, 36 runs (30 atoms, spin-polarised): from 59 s to 2.3 min (both of those: 12 k-points) on 4 vCPUs, summing to 60 min.", "PBEsol+U single point, 2 runs (10 atoms, spin-polarised): 5 s (4×4×4 k-mesh) and 19 s (7×7×7 k-mesh) on 4 vCPUs (AMD EPYC).", "PBEsol+U relaxation (10 atoms, 4×4×4 k-mesh, spin-polarised, 8 steps): 42 s on 4 vCPUs (AMD EPYC).", "PBEsol+U single point with band energies, 3 runs (10 atoms, 7×7×7 k-mesh, spin-polarised): from 11 s (bands at 91 k-points) to 16 s (bands at 117 k-points) on 16 vCPUs (AMD EPYC), summing to 38 s.", "PBEsol+U single point with band energies (10 atoms, 7×7×7 k-mesh, bands at 19 k-points, spin-polarised): 25 s on 4 vCPUs (AMD EPYC).", "PBEsol+U DFPT permittivity and Born charges with their ground state (10 atoms, 5×5×5 k-mesh, 6×6×6 k-mesh for the field's response in a reduced basis, spin-polarised): 2.0 min on 16 vCPUs (AMD EPYC).", "phono3py and FourPhonon, phonon Boltzmann transport with three-phonon scattering and randomly sampled four-phonon processes, after a fit of force constants to given forces (10 atoms, 729 three-phonon q-points): 3.4 min on 16 vCPUs (AMD EPYC).", "Together these used 23 vCPU-hours."]}}